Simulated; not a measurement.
{"formula": "MgReF6", "space_group": "R-3", "property": "electric field gradients and quadrupole couplings", "method": {"name": "r²SCAN", "program": "dft", "known_error": "In our tests on 74 crystals, none a known magnet or with a U, 83 quadrupole couplings lay typically 10% from the measured ones, but small ones can be far off, and in four salts with nearly degenerate d orbitals Fe's Mössbauer splittings were mostly 1.6 to 3 times too large."}, "notes": ["The gradients are for atoms at rest. Vzz is the tensor's principal value of largest size. A coupling is the size of eQVzz/h, for the isotope's tabulated quadrupole moment Q (Stone, IAEA, INDC(NDS)-0833, 2021). The gradients are calculated with harder PAW data than usual, which can change the gradients at elements other than Re by about a tenth.", "Spin–orbit coupling is left out, which can move the gradients at and beside Re. In our tests it moved some heavy elements' by next to nothing, and Bi's in Bi₂Se₃ by over half.", "The gradients are those of the magnetic state, whose order, uneven filling of the orbitals or slight distortion can give a site a gradient or an asymmetry that the structure's symmetry forbids. Where it makes a site's atoms differ, the largest is given. An NQR line leaves out the hyperfine field of that order, which would split it.", "The remaining notes are on the crystal's structure and ground state.", "With spin–orbit coupling a gap in r²SCAN is usually too narrow, so it needn't be nearer the real one than the gap without.", "The magnetic orders were compared without spin–orbit coupling, which is strong on Re, and can change which is lowest.", "r²SCAN can choose the wrong magnetic order, or give one to a crystal that really has none."], "caution": "The crystal's structure or ground state is in some doubt; see the notes after the results.", "values": {"sites": {"Mg": {"Vzz_1e21_V_per_m2": -0.159, "asymmetry": 0.0, "isotope": "25Mg", "quadrupole_coupling_size_MHz": 0.766, "highest_NQR_line_MHz": 0.23}, "Re": {"Vzz_1e21_V_per_m2": -1.45, "asymmetry": 0.0, "Vzz_axis": "along c", "isotope": "187Re", "quadrupole_coupling_size_MHz": 67.8, "highest_NQR_line_MHz": 20.4}, "F": {"Vzz_1e21_V_per_m2": 12.3, "asymmetry": 0.13}}}, "structure": {"cell": {"a": 5.15, "c": 13.721}, "sites": [["Mg", "3a", 0, 0, 0], ["Re", "3b", 0, 0, 0.5], ["F", "18f", 0.0021, 0.3847, 0.2496]], "relaxed_in": "r²SCAN", "starting_structure": "a calculated one, made by putting other elements into a structure from the Materials Project or the Crystallography Open Database and relaxing it with the learned potential PET-OMat"}, "ground_state": {"method": "r²SCAN", "program": "dft", "energy_above_hull_meV_per_atom": 0, "magnetic_order": "ferromagnetic", "kind_of_order_is_decided_in_this_method": false}, "notes_on_the_results": {"notes": ["By Löwdin's projections, Re's d orbitals hold 4.62 electrons, and dxy + dx²−y² − (dxz + dyz)/2 − dz² is 0.00, with z along the axis of Vzz. These counts move charge from anions to cations, so they compare only between sites with like neighbours, and to about 0.03 electron. A positive imbalance makes Vzz more positive, but uneven p orbitals, which aren't counted, often outweigh it.", "The remaining notes are on the crystal's structure and ground state.", "The magnetic order is undecided, since the lowest states are too close to rank with confidence.", "The gap depends on the order: in r²SCAN and on the same k-points, another state, with opposed spins and no net moment, has a gap that is 0.08 eV wider.", "Without a U, the gap in r²SCAN of a compound with moments on an open d shell can be several times too narrow."]}, "run_times": {"this_property": ["r²SCAN single point with electric field gradients (8 atoms, 392 k-points, spin-polarised, 800 eV cutoff): 26 s on 4 vCPUs (AMD EPYC).", "r²SCAN single point (8 atoms, 392 k-points, spin-polarised): 15 s on 4 vCPUs (AMD EPYC).", "Together these used 2.7 vCPU-minutes."]}}